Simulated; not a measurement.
{"material": "amorphous Ca₀.₆La₀.₄O₁.₂ on Si", "family": "amorphous insulators on silicon, germanium and other cubic channels", "design": {"channel": "Si", "host": "Ca", "guest": "La", "share": 0.4, "nitrogen": 0}, "what": "one cell of amorphous Ca₀.₆La₀.₄O₁.₂", "formula": "Ca27La18O54", "method": "Quenched from the melt with the learned potential PET-MAD, which also gave the vibrations, and relaxed with its cell in r²SCAN (our DFT code). The gap with vibrations is from one snapshot, so its difference from the gap at rest is noisy. A gap is at Γ. It passes over one filled level for every 20 anions, and up to as many empty ones that are spread over fewer than ten atoms. The optical permittivity is from r²SCAN in VASP.", "check_against_measurements": {"summary": "This method failed its check, against internal photoemission from one group on 12 channels and photoemission from seven groups on silicon. Between channels, a change in the insulator's conduction edge over the channel's valence edge was 0.68 eV off (root mean square), where 0.5 was allowed and predicting no change gives 0.70. A change of insulator was 0.69 eV off for electrons, against 0.64, and 0.87 for holes, against 0.92. Without silica, both were about twice as far off as predicting no change. Against internal photoemission, the conduction edges of insulators other than silica lay 0.5 eV too low on silicon, on average, and 0.5 eV too high on germanium. Barriers for holes were 0.7 eV too high on average, and Al₂O₃'s and HfO₂'s on silicon 0.9 to 2.3 eV too high. Nine of the alloy channels weren't compared, SiGe among them. The channel's gap, which the barrier for electrons subtracts, is unchecked, as are the density, the permittivity and the bonds.", "properties": {}}, "caveats": ["By our own rule, a cell is partly crystallised if its cations' strongest Bragg peak is over half a perfect crystal's. Glassy ones have 0.15 to 0.4 of it, and some lie between.", "The hybrid's gaps of these glasses can miss those of real films by about 2 eV either way. Silica's is 9.9 eV against a measured 8.9 (Afanas'ev and Stesmans, 2000)."], "quench_ps": 13.8, "partly_crystallised": false, "density_g_cm3": 4.311, "optical_permittivity_zz": 3.577, "gap_ev": {"r2scan": 2.994, "hse06": 3.951, "dielectric_dependent_pbe0": 4.926, "dielectric_dependent_pbe0_with_vibrations": 4.497}, "cations": {"Ca": {"anions_around": 5.222, "median_bond_angstrom": 2.328}, "La": {"anions_around": 5.833, "median_bond_angstrom": 2.432}}, "largest_force_left_ev_angstrom": 0.216, "structure_from_learned_potential": {"lattice_angstrom": [[12.185, 0.0, 0.0], [0.0, 12.185, 0.0], [0.0, 0.0, 12.185]], "sites_fractional": [["O", 0.3119, 0.4526, 0.0685], ["Ca", 0.176, 0.2231, 0.1864], ["Ca", 0.1479, 0.3757, 0.3984], ["Ca", 0.8445, 0.9328, 0.892], ["La", 0.0119, 0.8074, 0.6957], ["O", 0.6661, 0.9456, 0.4849], ["La", 0.146, 0.5449, 0.1062], ["Ca", 0.7291, 0.877, 0.6527], ["Ca", 0.0394, 0.1201, 0.9625], ["La", 0.3789, 0.4638, 0.2682], ["O", 0.8442, 0.1247, 0.9222], ["O", 0.3596, 0.8252, 0.3812], ["Ca", 0.3136, 0.0152, 0.9778], ["Ca", 0.8313, 0.6032, 0.6723], ["O", 0.6964, 0.6961, 0.3613], ["O", 0.83, 0.2235, 0.3022], ["O", 0.9945, 0.4296, 0.9919], ["O", 0.8885, 0.9747, 0.2997], ["Ca", 0.8659, 0.5699, 0.3802], ["O", 0.132, 0.7249, 0.5414], ["Ca", 0.6164, 0.5626, 0.4737], ["Ca", 0.9339, 0.3537, 0.1685], ["O", 0.5458, 0.442, 0.356], ["O", 0.1046, 0.3942, 0.2253], ["O", 0.1272, 0.8438, 0.2032], ["La", 0.6242, 0.4556, 0.9584], ["O", 0.6543, 0.0483, 0.7285], ["La", 0.8404, 0.0746, 0.1321], ["O", 0.1438, 0.837, 0.8298], ["Ca", 0.5781, 0.1017, 0.5729], ["O", 0.0011, 0.679, 0.0623], ["O", 0.3625, 0.2769, 0.2198], ["Ca", 0.5004, 0.6185, 0.7033], ["O", 0.5323, 0.4869, 0.1323], ["La", 0.5408, 0.9413, 0.0944], ["O", 0.0023, 0.5693, 0.7511], ["O", 0.2947, 0.4725, 0.4596], ["Ca", 0.14, 0.188, 0.6038], ["O", 0.6752, 0.0062, 0.2025], ["La", 0.3079, 0.8133, 0.1974], ["O", 0.97, 0.1693, 0.5321], ["La", 0.3232, 0.6717, 0.4909], ["Ca", 0.1116, 0.7368, 0.3558], ["O", 0.2496, 0.6943, 0.0238], ["La", 0.3915, 0.2768, 0.0338], ["O", 0.6267, 0.2732, 0.0618], ["Ca", 0.1024, 0.8168, 0.0059], ["O", 0.4097, 0.8613, 0.9299], ["O", 0.5309, 0.4595, 0.6132], ["Ca", 0.3549, 0.3908, 0.6196], ["O", 0.0019, 0.1748, 0.1451], ["O", 0.857, 0.7584, 0.5803], ["La", 0.0296, 0.3624, 0.8082], ["O", 0.175, 0.1887, 0.3821], ["O", 0.7886, 0.4591, 0.2482], ["O", 0.7089, 0.235, 0.5654], ["O", 0.3115, 0.6116, 0.6805], ["O", 0.665, 0.923, 0.9452], ["O", 0.5036, 0.698, 0.5156], ["Ca", 0.6613, 0.6076, 0.1998], ["O", 0.5943, 0.3186, 0.8319], ["O", 0.4715, 0.0985, 0.9479], ["O", 0.006, 0.4673, 0.4697], ["O", 0.9613, 0.9491, 0.0327], ["O", 0.2528, 0.6235, 0.2696], ["Ca", 0.5218, 0.9429, 0.8144], ["Ca", 0.2984, 0.7354, 0.8464], ["Ca", 0.7201, 0.0791, 0.3652], ["La", 0.8641, 0.1396, 0.7008], ["O", 0.5023, 0.601, 0.8945], ["Ca", 0.552, 0.3187, 0.4918], ["La", 0.5518, 0.8211, 0.3801], ["O", 0.3655, 0.992, 0.1531], ["Ca", 0.0001, 0.1144, 0.3527], ["O", 0.7705, 0.4904, 0.536], ["Ca", 0.4179, 0.6162, 0.0508], ["O", 0.4075, 0.2176, 0.5483], ["Ca", 0.9467, 0.8259, 0.1823], ["La", 0.8635, 0.3289, 0.4902], ["O", 0.847, 0.7545, 0.831], ["Ca", 0.6896, 0.3923, 0.6942], ["O", 0.5873, 0.7885, 0.7348], ["La", 0.899, 0.5943, 0.9367], ["O", 0.7218, 0.5427, 0.8072], ["O", 0.8787, 0.3373, 0.7055], ["O", 0.0474, 0.177, 0.7778], ["O", 0.1684, 0.3609, 0.6579], ["La", 0.6542, 0.7291, 0.8988], ["O", 0.5135, 0.7558, 0.176], ["O", 0.8992, 0.9567, 0.7136], ["O", 0.2282, 0.1796, 0.0089], ["Ca", 0.3731, 0.1614, 0.3675], ["La", 0.121, 0.5451, 0.6096], ["Ca", 0.8275, 0.8284, 0.4143], ["O", 0.9423, 0.7198, 0.3266], ["La", 0.649, 0.3226, 0.241], ["O", 0.5662, 0.1815, 0.3683], ["O", 0.7321, 0.6113, 0.0317], ["La", 0.6485, 0.1588, 0.9026]]}, "structure_after_r2scan": {"lattice_angstrom": [[11.857, -0.044, -0.416], [-0.044, 12.097, -0.776], [-0.416, -0.776, 12.004]], "sites_fractional": [["O", 0.3361, 0.4582, 0.0583], ["Ca", 0.192, 0.1795, 0.1553], ["Ca", 0.1115, 0.3244, 0.3625], ["Ca", 0.8126, 0.86, 0.8947], ["La", 0.0223, 0.8058, 0.697], ["O", 0.698, 0.9491, 0.5109], ["La", 0.1582, 0.5361, 0.0904], ["Ca", 0.7041, 0.8273, 0.6399], ["Ca", 0.0257, 0.0606, 0.8944], ["La", 0.3495, 0.4309, 0.2733], ["O", 0.8891, 0.1775, 0.9716], ["O", 0.3609, 0.8807, 0.4153], ["Ca", 0.2886, 0.9992, 0.9514], ["Ca", 0.8509, 0.5845, 0.6898], ["O", 0.6856, 0.704, 0.3732], ["O", 0.7268, 0.237, 0.3233], ["O", 0.0206, 0.4298, 0.9806], ["O", 0.8433, 0.9582, 0.2801], ["Ca", 0.8819, 0.5725, 0.4273], ["O", 0.1261, 0.7071, 0.5252], ["Ca", 0.6025, 0.5574, 0.4743], ["Ca", 0.9445, 0.3325, 0.107], ["O", 0.5333, 0.4182, 0.3462], ["O", 0.1554, 0.3762, 0.2007], ["O", 0.1015, 0.8703, 0.27], ["La", 0.5955, 0.4952, 0.9406], ["O", 0.6607, 0.0795, 0.754], ["La", 0.8345, 0.0767, 0.1207], ["O", 0.1552, 0.8793, 0.8498], ["Ca", 0.5677, 0.0885, 0.5896], ["O", 0.0136, 0.6627, 0.0819], ["O", 0.3962, 0.2499, 0.1654], ["Ca", 0.5212, 0.6444, 0.725], ["O", 0.583, 0.5439, 0.1346], ["La", 0.5049, 0.0824, 0.1337], ["O", 0.0204, 0.5147, 0.7367], ["O", 0.2688, 0.4342, 0.4503], ["Ca", 0.1287, 0.1693, 0.5808], ["O", 0.6638, 0.1955, 0.0887], ["La", 0.2812, 0.8434, 0.2059], ["O", 0.9381, 0.1306, 0.491], ["La", 0.3284, 0.7163, 0.5097], ["Ca", 0.0972, 0.7063, 0.3377], ["O", 0.2458, 0.7144, 0.0378], ["La", 0.3607, 0.2783, 0.9626], ["O", 0.7639, 0.4087, 0.0155], ["Ca", 0.0731, 0.7935, 0.9784], ["O", 0.4285, 0.8791, 0.9366], ["O", 0.5222, 0.4744, 0.6163], ["Ca", 0.3699, 0.3591, 0.5922], ["O", 0.9966, 0.1849, 0.2167], ["O", 0.8608, 0.727, 0.5809], ["La", 0.0323, 0.3358, 0.7965], ["O", 0.1794, 0.1526, 0.3998], ["O", 0.8265, 0.458, 0.2696], ["O", 0.6894, 0.2103, 0.5461], ["O", 0.3209, 0.659, 0.6831], ["O", 0.6759, 0.9662, 0.0113], ["O", 0.5251, 0.7298, 0.5504], ["Ca", 0.7501, 0.6239, 0.2109], ["O", 0.5324, 0.3247, 0.8654], ["O", 0.4468, 0.1108, 0.9483], ["O", 0.0072, 0.4388, 0.4729], ["O", 0.9499, 0.9356, 0.0298], ["O", 0.2799, 0.6359, 0.2742], ["Ca", 0.554, 0.9748, 0.8532], ["Ca", 0.3153, 0.7366, 0.8686], ["Ca", 0.7354, 0.072, 0.3875], ["La", 0.8469, 0.1047, 0.662], ["O", 0.4743, 0.6427, 0.9185], ["Ca", 0.5576, 0.2538, 0.4132], ["La", 0.5517, 0.8433, 0.3761], ["O", 0.3043, 0.02, 0.1555], ["Ca", 0.0268, 0.0458, 0.3315], ["O", 0.7617, 0.4773, 0.5398], ["Ca", 0.4172, 0.6261, 0.1093], ["O", 0.4281, 0.1923, 0.5266], ["Ca", 0.9225, 0.8133, 0.17], ["La", 0.8495, 0.3137, 0.4711], ["O", 0.9372, 0.7228, 0.8388], ["Ca", 0.6736, 0.3828, 0.6744], ["O", 0.638, 0.804, 0.8027], ["La", 0.8798, 0.5698, 0.9501], ["O", 0.7196, 0.5393, 0.8051], ["O", 0.8533, 0.3016, 0.714], ["O", 0.0369, 0.1398, 0.7314], ["O", 0.1904, 0.3377, 0.6681], ["La", 0.5883, 0.793, 0.0172], ["O", 0.486, 0.8053, 0.1872], ["O", 0.8908, 0.9382, 0.7489], ["O", 0.1921, 0.1635, 0.9682], ["Ca", 0.347, 0.0718, 0.3875], ["La", 0.1494, 0.518, 0.6056], ["Ca", 0.833, 0.8264, 0.4231], ["O", 0.9152, 0.7019, 0.3114], ["La", 0.6648, 0.3711, 0.2005], ["O", 0.5393, 0.0558, 0.3363], ["O", 0.7704, 0.7106, 0.0521], ["La", 0.7008, 0.2219, 0.9109]]}, "run_times": ["r²SCAN and HSE06 on the channel's crystal in our DFT code (8 atoms): 26 s on 16 vCPUs (Intel Xeon).", "melt, quench and vibrations of the glass with PET-MAD, 6 runs (99 atoms): 1,885 to 1,964 s each on 4 vCPUs (AMD EPYC).", "r²SCAN relaxation of the glass in our DFT code, 6 runs (99 atoms): 185 to 927 s each on 16 vCPUs (AMD EPYC, Intel Xeon).", "levels of the glass in our DFT code, once with HSE06 and twice with dielectric-dependent PBE0, 6 runs (99 atoms): 221 to 698 s each on 16 vCPUs (AMD EPYC).", "melt and quench of the insulator on the channel with PET-MAD, 10 runs (214 atoms): 634 to 1,375 s each on 16 vCPUs (AMD EPYC, Intel Xeon).", "r²SCAN relaxation of the stack in our DFT code, 10 runs (214 atoms): 192 to 502 s each on 16 vCPUs (AMD EPYC, Intel Xeon)."]}